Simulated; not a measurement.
{"formula": "K4ZrO4", "space_group": "P-1", "property": "relaxed structure and formation energy", "method": {"name": "r²SCAN", "program": "dft", "known_error": "On oxides and halides in our tests, it missed measured formation enthalpies by 0.07 eV per atom and volumes by 1% on average. Its competing phases and elements may have used any of our builds. Put on one zero, their energies agreed within 0.13 meV per atom in nine of ten, but about one magnetic run in fifty ended in another state."}, "notes": ["A learned potential took the relaxation's first steps, and DFT finished it. No distortion of lower symmetry was looked for, except any that an order of spins or orbitals brings, so the crystal may be unstable against one.", "The hull is built from a list of measured and predicted phases of these elements, in the same method. Most of those were relaxed by a learned potential and then loosely by DFT, which in a few left the potential's cell as it was.", "In our tests the cohesive energies of 22 transition metals missed by 0.4 eV per atom on average, and a compound carries its elements' errors in proportion.", "A label such as K1 counts that element's sites, in the structure's order.", "The formation energy is relative to bcc K, ω-Zr (lower in r²SCAN than its usual form) and O₂ molecules.", "Our list of phases has no other structure of this formula, so none was compared.", "The relaxed crystal is itself among the listed phases, one from the Materials Project.", "The gap in r²SCAN is typically 20 to 30% too narrow, by our tests."], "structure": {"cell": {"a": 6.554, "b": 6.543, "c": 9.803, "alpha": 71.9, "beta": 80.4, "gamma": 67.22}, "sites": [["K", "2i", 0.2264, 0.457, 0.1124], ["K", "2i", 0.2387, 0.2593, 0.5214], ["K", "2i", 0.2678, 0.9036, 0.3268], ["K", "2i", 0.2715, 0.0151, 0.9406], ["Zr", "2i", 0.2794, 0.655, 0.7442], ["O", "2i", 0.0354, 0.7929, 0.8741], ["O", "2i", 0.1479, 0.6548, 0.5774], ["O", "2i", 0.4598, 0.3434, 0.8573], ["O", "2i", 0.4672, 0.8458, 0.694]], "relaxed_in": "r²SCAN", "before_relaxation": {"source": "a calculated one from the Materials Project", "space_group": "P-1", "cell": {"a": 6.554, "b": 6.561, "c": 9.776, "alpha": 72.07, "beta": 80.16, "gamma": 67.13}, "sites": [["K", "2i", 0.2244, 0.4581, 0.1144], ["K", "2i", 0.2413, 0.2608, 0.5246], ["K", "2i", 0.2599, 0.9117, 0.3282], ["K", "2i", 0.2735, 0.014, 0.9407], ["Zr", "2i", 0.28, 0.6536, 0.7444], ["O", "2i", 0.0378, 0.7898, 0.8773], ["O", "2i", 0.1403, 0.6595, 0.5788], ["O", "2i", 0.4616, 0.3414, 0.8542], ["O", "2i", 0.4676, 0.8444, 0.6934]]}}, "values": {"formation_energy_eV_per_atom": -2.25, "energy_above_hull_meV_per_atom": 0, "cohesive_energy_eV_per_atom": 4.52, "band_gap_eV": 3.49, "gap_is_direct": false, "least_direct_gap_eV": 3.55, "density_g_per_cm3": 2.81, "volume_Å3_per_atom": 20.44, "magnetic_order": "none", "dimensions_of_bonding": 3, "is_polar": false, "nearest_neighbours_Å": {"Zr–O": 1.97, "K–O": 2.63}, "neighbours": {"K1": "5 O at 2.72 to 2.92 Å", "K2": "4 O at 2.63 to 2.70 Å [KO₄, with angles of 89 to 124°]", "K3": "5 O (4 at 2.68 to 2.76 and 1 at 3.37 Å) and 3 K (1 at 3.37, 1 at 3.43 and 1 at 3.51 Å) [1 more O at 3.89 Å]", "K4": "5 O at 2.68 to 2.87 Å [distorted KO₅ square pyramid]", "Zr": "4 O (1 at 1.97, 2 at 1.98 and 1 at 1.99 Å) [ZrO₄ tetrahedron, angles 106 to 114°]", "O1, O3 and O4": "1 Zr at 1.98 to 1.99 Å and 5 K at 2.68 to 2.92 Å", "O2": "1 Zr at 1.97 Å and 4 K (3 at 2.63 to 2.68 and 1 at 3.37 Å)"}, "shortest_distances_of_other_pairs_Å": {"K–K": 3.31, "K–Zr": 3.44}, "lowest_mixture_of_other_formulas": [{"formula": "K2ZrO3", "space_group": "P6_3/mcm", "share_of_atoms": 0.667, "formation_energy_eV_per_atom": -2.694, "structure_is_by_analogy": true}, {"formula": "K2O", "space_group": "Fm-3m", "share_of_atoms": 0.333, "formation_energy_eV_per_atom": -1.167, "structure_is_from": "the Materials Project"}], "energy_above_that_mixture_meV_per_atom": -65}, "notes_on_the_results": {"notes": ["The K₂ZrO₃ in the mixture lies 5 meV per atom below a measured form, which is in space group Pnma (COD 1527399).", "No moments survive from a start with parallel spins.", "The band gap is indirect, from the zone-boundary point k = (0.5, 0.5, 0) to Γ. The least direct gap lies at Γ. Here k is in the reciprocal axes of the conventional cell."]}, "run_times": {"relaxation_and_ground_state": ["The learned potential PET-MAD, first guess at the structure, which DFT may not use (18 atoms): 13 s on 4 vCPUs (AMD EPYC).", "r²SCAN single point, 2 runs (18 atoms): 10 s (32 k-points, spin-polarised) and 12 s (120 k-points) on 16 vCPUs (AMD EPYC).", "r²SCAN relaxation (18 atoms, 32 k-points, 4 steps): 8 s on 16 vCPUs (AMD EPYC).", "r²SCAN single point with band energies, 3 runs (18 atoms, 32 k-points): from 6 s (bands at 15 k-points) to 18 s (bands at 130 k-points) on 16 vCPUs (AMD EPYC), summing to 31 s.", "Together these used 17 vCPU-minutes."]}}